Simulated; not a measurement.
{"property": "energy of a planar fault", "host": "AlSb", "host_structure": "zinc-blende", "fault": "intrinsic stacking fault on (1 1 1)", "condition": "10×10²⁰ free electrons per cm³", "series": ["The intrinsic stacking fault on (1 1 1) in zinc-blende AlSb, by free carriers"], "definition": "The energy is the excess over the perfect crystal, for each unit of the fault's area. The carriers have a uniform background of opposite charge in place of dopants, in the neutral crystal's lattice. The smearing weakens their binding, and a deep level can draw only on the carriers of this short cell.", "method": "r²SCAN, with plane waves and PAW, in a periodic cell of 28 atoms with no vacuum, and one fault in its 50 Å. The stacking defines the structure, so none was searched for. The atoms and the cell relaxed along the normal, keeping the threefold symmetry. The plane waves faded out smoothly about a cutoff of 300 eV, with Gaussian smearing of 0.1 eV, and energies are taken to zero width. It was relaxed on 12×12×1 k-points, and its energy is on 23×23×2. The DFT code's search for lower electronic states ran on each final structure, and included magnetic ones. HSE06, PBEsol and LDA repeated it as single points on r²SCAN's structures, at 300, 300 and 300 eV. The structures were scaled by 0.997 for PBEsol and 0.989 for LDA, which brings the pure host to that functional's own volume. HSE06 took the coarser mesh, and its energies add r²SCAN's change from that to the finer one. There is no spin–orbit coupling, and no vibration or temperature. Neighbours are listed out to 3.26 Å, or to 1.22 times the nearest one's distance if that is more.", "known_errors": "Against measured intrinsic, I2 and single Shockley faults in 20 semiconductors, the median error was 10% (6 mJ/m²) in r²SCAN, 11% in HSE06, 18% in PBEsol and 29% in LDA. r²SCAN missed by a factor of 1.7 to 4.6 in ZnO, where it was low, and in GaN, InN, BeO, ZnS and ZnSe, where it was high. Other stackings' energies weren't checked. Cells half as long again moved 14 faults' energies by 1.2 mJ/m² (0.5%) on average, and at most by 9 (2.5%). The effect of strain or of carriers hasn't been checked against measurements.", "fault_energy_mJ_per_m2": {"r2SCAN": 21.0, "HSE06": 18.3, "PBEsol": 14.4, "LDA": 16.1}, "agreement": "The methods agree on the sign. They span 6.6, or 38% of their mean size.", "at_the_fault_r2SCAN": {"energy_for_each_cell_of_the_plane_meV": 21.7, "area_of_that_cell_ang2": 16.53, "on_the_coarser_mesh_mJ_per_m2": 19.1, "expansion_along_the_normal_ang": 0.009, "layers_by_cubic_or_hexagonal_stacking": "cccccchhcccccc", "nearest_inequivalent_atoms": [{"element": "Sb", "height_ang": -4.02, "stacking": "cubic", "neighbours_ang": "4 Al at 2.675", "bader_charge_e": -1.87}, {"element": "Al", "height_ang": -3.13, "stacking": "hexagonal", "neighbours_ang": "4 Sb at 2.677", "bader_charge_e": 1.81}, {"element": "Sb", "height_ang": -0.45, "stacking": "hexagonal", "neighbours_ang": "3 Al at 2.675, 1 Al at 2.680", "bader_charge_e": -1.86}, {"element": "Al", "height_ang": 0.44, "stacking": "hexagonal", "neighbours_ang": "3 Sb at 2.675, 1 Sb at 2.687", "bader_charge_e": 1.8}, {"element": "Sb", "height_ang": 3.13, "stacking": "hexagonal", "neighbours_ang": "3 Al at 2.674, 1 Al at 2.687", "bader_charge_e": -1.86}, {"element": "Al", "height_ang": 4.02, "stacking": "cubic", "neighbours_ang": "4 Sb at 2.675", "bader_charge_e": 1.81}]}, "perfect_crystal_r2SCAN": {"space_group": "F-43m (216)", "unstrained_cell_to_which_the_indices_refer": {"a_ang": 6.178, "b_ang": 6.178, "c_ang": 6.178, "alpha": 90.0, "beta": 90.0, "gamma": 90.0}, "bulk_modulus_at_fixed_shape_and_sites_GPa": 56, "unstrained_gap_eV": 1.5, "atoms": [{"element": "Sb", "neighbours_ang": "4 Al at 2.675", "bader_charge_e": -1.87}, {"element": "Al", "neighbours_ang": "4 Sb at 2.675", "bader_charge_e": 1.81}]}, "structure_r2SCAN": {"space_group": "P3m1 (156)", "cell_ang": [[4.368, 0.0, 0.0], [2.184, 3.783, 0.0], [0.0, 0.0, 49.944]], "atoms_ang": ["Al 0.000 0.000 -0.004", "Sb 0.000 0.000 2.671", "Al 4.368 2.522 3.562", "Sb 4.368 2.522 6.237", "Al 2.184 1.261 7.128", "Sb 2.184 1.261 9.803", "Al 0.000 0.000 10.693", "Sb 0.000 0.000 13.369", "Al 4.368 2.522 14.259", "Sb 4.368 2.522 16.934", "Al 2.184 1.261 17.827", "Sb 2.184 1.261 20.499", "Al 0.000 0.000 21.392", "Sb 0.000 0.000 24.072", "Al 2.184 1.261 24.964", "Sb 2.184 1.261 27.652", "Al 0.000 0.000 28.541", "Sb 0.000 0.000 31.220", "Al 4.368 2.522 32.110", "Sb 4.368 2.522 34.785", "Al 2.184 1.261 35.675", "Sb 2.184 1.261 38.350", "Al 0.000 0.000 39.241", "Sb 0.000 0.000 41.916", "Al 4.368 2.522 42.808", "Sb 4.368 2.522 45.483", "Al 2.184 1.261 46.374", "Sb 2.184 1.261 49.049"]}, "notes_on_the_results": {"doubts": ["In HSE06 the DFT code warned of excitonic_instability. That is a numerical caution on a cell with little or no gap, and not a finding."]}, "run_times": ["r²SCAN relaxation of the perfect crystal, in the DFT code (2 atoms): 8 s on 8 vCPUs (AMD EPYC).", "r²SCAN relaxation of a fault, with single points of it and of the perfect crystal, in the DFT code (28 atoms): 203 s on 16 vCPUs (AMD EPYC).", "HSE06 single points on r²SCAN's structures, in the DFT code (28 atoms): 298 s on 16 vCPUs (AMD EPYC).", "PBEsol search for the perfect crystal's volume, in the DFT code (2 atoms): 4 s on 8 vCPUs (AMD EPYC).", "PBEsol single points on r²SCAN's structures, in the DFT code (28 atoms): 435 s on 16 vCPUs (Intel Xeon 6975P-C).", "LDA search for the perfect crystal's volume, in the DFT code (2 atoms): 4 s on 8 vCPUs (AMD EPYC).", "LDA single points on r²SCAN's structures, in the DFT code (28 atoms): 180 s on 16 vCPUs (AMD EPYC 9755)."]}